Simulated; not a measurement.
{"material": "Pd on H-terminated diamond(110)", "family": "contacts to diamond", "design": {"semiconductor": "diamond", "face": "(110)", "contact": "Pd", "termination": "H"}, "name": "Pd on H-terminated diamond(110)", "semiconductor": "diamond", "semiconductor_face": "(110)", "contact": "Pd", "contact_structure": "fcc", "contact_space_group": "Fm-3m", "spin": "none, so any magnetic order is left out", "terminating_element": "H", "segregated_element": null, "method": "Periodic cells of alternating semiconductor and contact, each with two interfaces and its own orientation of the contact, which takes the strain. The learned potential PET-MAD chose each cell's endings and arrangement. Our DFT code then relaxed all but the semiconductor's middle in r²SCAN (PAW, 480 eV). A barrier joins r²SCAN's Fermi level to the bulk's HSE06 band edges through the electrostatic potential in that middle, with spin–orbit coupling in the valence edge. It and the interface energy are means of the cell's two interfaces. The interface energy is against the bulk semiconductor and the strained contact, whose strain energy is the learned potential's, at the chemical potentials given, which are in the middle of any range that is left free, and against the pure element for any added atoms. That with no reservoir has each cell at the potentials that favour it least, of those that the two crystals allow. A relaxation has settled once its forces are under 0.12 eV/Å and the next step promises under 0.03 eV, or once they are under 0.35 eV/Å and two steps have gained under 0.03 eV.", "check_against_measurements": {"summary": "This method failed its comparison with measurements on such contacts. Against published hole barriers of 38 contacts on bare or terminated diamond, it was 0.62 eV off (root mean square), and 0.31 eV too high on average. The difference between two contacts or terminations was 0.66 eV off, which ties with the 0.67 eV of predicting none. Compounds and interface energies are unchecked. That comparison came before terminated faces were made to keep their order, and a rerun of most of those cases was no better. The calculated gap is 5.30 eV, against a measured 5.47 (as quoted by Baumann and Nemanich, Journal of Applied Physics 83, 2072, 1998). So these values are this method's, and aren't known to be a real contact's.", "properties": {}}, "notes": ["every interface is clean and at 0 K; the search lets the outer 3 to 4 Å of each crystal mix, which for a reactive metal can take up most or all of the contact, as that may be only 11 Å thick", "the search is short and can miss the lowest arrangement, and the barriers have no image lowering or band bending", "the k-mesh is shifted to leave out the zone's centre, so states at a band's very edge aren't sampled; a negative barrier means that the Fermi level lies in the band, and its size is rough", "VASP supplied the band edges' small steps from the k-mesh to the true extrema, and the spin–orbit shift", "each face has one terminating atom for each of its outer atoms, and the search favoured arrangements that keep that layer on it under the contact"], "caution": "Some of these results are doubtful; see the notes after them.", "electron_barrier_eV": 4.84, "hole_barrier_eV": 0.46, "hse06_band_gap_eV": 5.3, "interface_energy_J_per_m2": 0.52, "interface_energy_with_no_reservoir_J_per_m2": 0.52, "values_are": "means over the cells", "cells_without_a_result": 0, "barrier_standard_error_eV": 0.08, "barrier_standard_error_is": "from the 0.14 eV by which such a contact's cells usually scatter", "chemical_potentials_against_the_elements_eV": {"C": 0.0, "Pd": 0.0}, "cells": [{"contact_face": "(111)", "contact_strains_percent": [5.2, -3.4], "area_angstrom2": 53.8, "formula": "C192H24Pd48", "electron_barrier_eV": 4.82, "hole_barrier_eV": 0.48, "interface_energy_J_per_m2": 0.45, "k_mesh": [6, 4, 1], "largest_force_eV_per_angstrom": 0.251, "relaxation_settled": true, "thickest_mixed_layer_angstrom": 0.0, "contact_atoms": 48, "contact_atoms_over_3.6_angstrom_from_the_semiconductors": 34, "structure_from_the_learned_potential": {"lattice_angstrom": [[5.035, 0.0, 0.0], [0.0, 10.682, 0.0], [-1.011, 2.096, 36.691]], "species": ["Pd", "Pd", "Pd", "Pd", "Pd", "Pd", "Pd", "Pd", "Pd", "Pd", "Pd", "Pd", "Pd", "Pd", "Pd", "Pd", "H", "H", "H", "H", "H", "H", "H", "H", "H", "H", "H", "H", "C", "C", "C", "C", "C", "C", "C", "C", "C", "C", "C", "C", "C", "C", "C", "C", "C", "C", "C", "C", "C", "C", "C", "C", "C", "C", "C", "C", "C", "C", "C", "C", "C", "C", "C", "C", "C", "C", "C", "C", "C", "C", "C", "C", "C", "C", "C", "C", "C", "C", "C", "C", "C", "C", "C", "C", "C", "C", "C", "C", "C", "C", "C", "C", "C", "C", "C", "C", "C", "C", "C", "C", "C", "C", "C", "C", "C", "C", "C", "C", "C", "C", "C", "C", "C", "C", "C", "C", "C", "C", "C", "C", "C", "C", "C", "C", "C", "C", "C", "C", "C", "C", "C", "C", "C", "C", "C", "C", "C", "C", "C", "C", "C", "C", "C", "C", "C", "C", "C", "C", "C", "C", "C", "C", "C", "C", "C", "C", "C", "C", "C", "C", "C", "C", "C", "C", "C", "C", "C", "C", "C", "C", "C", "C", "C", "C", "C", "C", "C", "C", "C", "C", "C", "C", "C", "C", "C", "C", "C", "C", "C", "C", "C", "C", "C", "C", "C", "C", "C", "C", "C", "C", "C", "C", "C", "C", "C", "C", "C", "C", "C", "C", "C", "C", "C", "C", "C", "C", "C", "C", "C", "C", "H", "H", "H", "H", "H", "H", "H", "H", "H", "H", "H", "H", "Pd", "Pd", "Pd", "Pd", "Pd", "Pd", "Pd", "Pd", "Pd", "Pd", "Pd", "Pd", "Pd", "Pd", "Pd", "Pd", "Pd", "Pd", "Pd", "Pd", "Pd", "Pd", "Pd", "Pd", "Pd", "Pd", "Pd", "Pd", "Pd", "Pd", "Pd", "Pd"], "cartesian_positions_angstrom": [[2.847, 4.43, -15.018], [0.331, 5.765, -15.018], [0.335, 8.436, -15.012], [2.851, 1.759, -15.013], [0.333, 0.425, -15.009], [2.853, 9.771, -15.006], [2.85, 7.102, -15.009], [0.333, 3.095, -15.008], [1.89, 5.766, -12.776], [4.414, 9.772, -12.765], [1.895, 3.095, -12.765], [4.415, 7.099, -12.768], [4.407, 1.762, -12.766], [1.894, 0.425, -12.763], [4.405, 4.434, -12.772], [1.89, 8.437, -12.761], [1.25, 8.343, -10.352], [1.252, 1.208, -10.34], [2.525, 3.228, -10.349], [2.531, 10.355, -10.341], [3.771, 8.331, -10.341], [0.006, 10.362, -10.339], [-0.004, 6.799, -10.347], [0.0, 3.234, -10.337], [3.777, 4.778, -10.347], [3.773, 1.212, -10.345], [1.26, 4.781, -10.343], [2.518, 6.793, -10.345], [1.258, 8.922, -9.414], [2.514, 2.648, -9.412], [-0.003, 2.65, -9.407], [-0.0, 9.772, -9.41], [2.516, 9.771, -9.41], [1.256, 1.798, -9.412], [3.776, 8.922, -9.415], [3.777, 5.362, -9.412], [5.035, 6.212, -9.414], [1.259, 5.361, -9.41], [3.774, 1.799, -9.414], [2.517, 6.211, -9.413], [1.26, 8.008, -8.185], [5.036, 7.124, -8.184], [2.514, 3.563, -8.183], [-0.003, 0.003, -8.182], [1.255, 0.888, -8.181], [3.774, 0.888, -8.182], [3.777, 8.011, -8.183], [2.514, 0.003, -8.182], [-0.004, 3.562, -8.178], [2.519, 7.122, -8.181], [1.254, 4.448, -8.18], [3.774, 4.447, -8.183], [1.256, 1.778, -6.919], [-0.003, 9.792, -6.922], [3.776, 1.778, -6.921], [-0.001, 6.232, -6.922], [1.257, 8.902, -6.924], [2.518, 9.793, -6.922], [2.517, 2.669, -6.921], [3.776, 5.339, -6.922], [3.775, 8.9, -6.919], [1.258, 5.339, -6.92], [2.517, 6.232, -6.919], [-0.002, 2.672, -6.917], [1.26, 0.89, -5.661], [2.518, -0.002, -5.663], [-0.003, 7.12, -5.663], [5.038, -0.003, -5.663], [3.777, 0.887, -5.663], [1.256, 8.014, -5.663], [2.515, 3.559, -5.663], [3.775, 4.449, -5.664], [1.257, 4.451, -5.66], [2.515, 7.121, -5.66], [-0.001, 3.559, -5.66], [3.774, 8.01, -5.663], [2.513, 9.792, -4.405], [0.0, 6.229, -4.406], [2.515, 6.231, -4.404], [2.516, 2.669, -4.405], [1.258, 1.78, -4.405], [5.033, 9.791, -4.404], [1.256, 8.902, -4.403], [5.036, 2.67, -4.403], [3.774, 5.342, -4.407], [3.777, 1.78, -4.405], [1.259, 5.34, -4.403], [3.772, 8.903, -4.408], [0.0, 7.121, -3.147], [3.777, 4.451, -3.147], [0.0, 0.0, -3.147], [3.777, 8.011, -3.147], [0.0, 3.561, -3.147], [3.777, 0.89, -3.147], [2.518, 7.121, -3.147], [1.259, 4.451, -3.147], [2.518, 0.0, -3.147], [1.259, 8.011, -3.147], [2.518, 3.561, -3.147], [1.259, 0.89, -3.147], [1.259, 8.902, -1.888], [0.0, 6.231, -1.888], [1.259, 1.78, -1.888], [0.0, 9.792, -1.888], [1.259, 5.341, -1.888], [0.0, 2.67, -1.888], [3.777, 8.902, -1.888], [2.518, 6.231, -1.888], [3.777, 1.78, -1.888], [2.518, 9.792, -1.888], [3.777, 5.341, -1.888], [2.518, 2.67, -1.888], [2.518, 0.0, -0.629], [1.259, 8.011, -0.629], [2.518, 3.561, -0.629], [1.259, 0.89, -0.629], [2.518, 7.121, -0.629], [1.259, 4.451, -0.629], [0.0, 0.0, -0.629], [3.777, 8.011, -0.629], [0.0, 3.561, -0.629], [3.777, 0.89, -0.629], [0.0, 7.121, -0.629], [3.777, 4.451, -0.629], [3.777, 1.78, 0.629], [2.518, 9.792, 0.629], [3.777, 5.341, 0.629], [2.518, 2.67, 0.629], [3.777, 8.902, 0.629], [2.518, 6.231, 0.629], [1.259, 1.78, 0.629], [0.0, 9.792, 0.629], [1.259, 5.341, 0.629], [0.0, 2.67, 0.629], [1.259, 8.902, 0.629], [0.0, 6.231, 0.629], [0.0, 3.561, 1.888], [3.777, 0.89, 1.888], [0.0, 7.121, 1.888], [3.777, 4.451, 1.888], [0.0, 0.0, 1.888], [3.777, 8.011, 1.888], [2.518, 3.561, 1.888], [1.259, 0.89, 1.888], [2.518, 7.121, 1.888], [1.259, 4.451, 1.888], [2.518, 0.0, 1.888], [1.259, 8.011, 1.888], [1.259, 5.341, 3.147], [0.0, 2.67, 3.147], [1.259, 8.902, 3.147], [0.0, 6.231, 3.147], [1.259, 1.78, 3.147], [0.0, 9.792, 3.147], [3.777, 5.341, 3.147], [2.518, 2.67, 3.147], [3.777, 8.902, 3.147], [2.518, 6.231, 3.147], [3.777, 1.78, 3.147], [2.518, 9.792, 3.147], [3.778, 4.447, 4.403], [2.52, -0.002, 4.405], [1.258, 4.447, 4.404], [0.0, 7.122, 4.405], [5.036, 3.559, 4.405], [5.036, -0.002, 4.405], [2.516, 7.122, 4.407], [3.778, 0.888, 4.403], [2.518, 3.561, 4.406], [1.258, 8.011, 4.404], [3.776, 8.009, 4.404], [1.261, 0.886, 4.404], [3.777, 5.338, 5.659], [2.52, 9.789, 5.661], [2.518, 6.227, 5.66], [1.259, 5.338, 5.66], [3.777, 1.778, 5.659], [5.035, 6.228, 5.658], [1.259, 1.777, 5.661], [5.038, 9.792, 5.663], [5.036, 2.668, 5.66], [3.78, 8.9, 5.661], [2.518, 2.667, 5.661], [1.26, 8.9, 5.662], [2.519, 7.116, 6.917], [3.776, 4.451, 6.918], [1.262, 0.89, 6.919], [3.778, 0.891, 6.917], [1.259, 4.448, 6.916], [2.52, 10.68, 6.917], [5.035, 3.559, 6.916], [5.037, 7.117, 6.916], [5.038, -0.001, 6.92], [3.777, 8.01, 6.919], [1.261, 8.009, 6.919], [2.518, 3.557, 6.918], [2.517, 6.226, 8.178], [5.036, 2.666, 8.176], [1.26, 5.34, 8.176], [3.777, 5.342, 8.18], [0.001, 9.787, 8.177], [3.778, 1.782, 8.177], [2.52, 9.79, 8.178], [3.777, 8.903, 8.179], [1.262, 8.906, 8.177], [2.519, 2.664, 8.178], [1.259, 1.784, 8.179], [0.002, 6.227, 8.181], [-0.002, 3.58, 9.403], [3.78, 7.994, 9.409], [1.26, 7.992, 9.404], [1.258, 4.43, 9.406], [2.516, 3.578, 9.406], [2.521, 7.143, 9.402], [3.778, 0.871, 9.407], [1.26, 0.871, 9.409], [0.002, 0.02, 9.405], [3.774, 4.43, 9.41], [2.52, 0.021, 9.409], [5.037, 7.142, 9.408], [-0.006, 2.997, 10.335], [3.778, 1.457, 10.337], [3.787, 8.585, 10.336], [1.267, 8.583, 10.333], [2.52, 6.554, 10.329], [5.037, 10.116, 10.335], [1.264, 5.022, 10.332], [1.263, 1.456, 10.342], [2.511, 2.99, 10.338], [3.781, 5.017, 10.343], [2.523, 10.116, 10.342], [5.032, 6.558, 10.344], [0.553, 6.533, 12.749], [3.08, 5.196, 12.756], [3.074, 2.53, 12.76], [0.557, 9.204, 12.759], [3.074, 10.539, 12.761], [0.563, 1.19, 12.766], [0.56, 3.859, 12.766], [3.079, 7.868, 12.763], [2.11, 6.529, 14.997], [4.632, 10.535, 15.006], [4.634, 2.524, 15.008], [4.632, 5.196, 15.006], [2.115, 3.861, 15.009], [2.115, 9.201, 15.008], [4.632, 7.865, 15.007], [2.117, 1.19, 15.011], [1.177, 5.193, 17.228], [3.696, 3.857, 17.23], [1.176, 7.862, 17.226], [3.691, 6.528, 17.226], [1.178, 10.533, 17.23], [3.695, 9.199, 17.231], [1.179, 2.522, 17.233], [3.698, 1.187, 17.232], [0.253, 6.525, 19.452], [2.774, 5.191, 19.456], [0.257, 9.196, 19.456], [2.771, 7.862, 19.455], [0.259, 1.185, 19.461], [2.775, 10.532, 19.46], [0.256, 3.856, 19.46], [2.776, 2.52, 19.458]]}, "structure_relaxed_in_r2scan": {"lattice_angstrom": [[5.035, 0.0, 0.0], [0.0, 10.682, 0.0], [-1.066, 2.092, 36.76]], "species": ["Pd", "Pd", "Pd", "Pd", "Pd", "Pd", "Pd", "Pd", "Pd", "Pd", "Pd", "Pd", "Pd", "Pd", "Pd", "Pd", "H", "H", "H", "H", "H", "H", "H", "H", "H", "H", "H", "H", "C", "C", "C", "C", "C", "C", "C", "C", "C", "C", "C", "C", "C", "C", "C", "C", "C", "C", "C", "C", "C", "C", "C", "C", "C", "C", "C", "C", "C", "C", "C", "C", "C", "C", "C", "C", "C", "C", "C", "C", "C", "C", "C", "C", "C", "C", "C", "C", "C", "C", "C", "C", "C", "C", "C", "C", "C", "C", "C", "C", "C", "C", "C", "C", "C", "C", "C", "C", "C", "C", "C", "C", "C", "C", "C", "C", "C", "C", "C", "C", "C", "C", "C", "C", "C", "C", "C", "C", "C", "C", "C", "C", "C", "C", "C", "C", "C", "C", "C", "C", "C", "C", "C", "C", "C", "C", "C", "C", "C", "C", "C", "C", "C", "C", "C", "C", "C", "C", "C", "C", "C", "C", "C", "C", "C", "C", "C", "C", "C", "C", "C", "C", "C", "C", "C", "C", "C", "C", "C", "C", "C", "C", "C", "C", "C", "C", "C", "C", "C", "C", "C", "C", "C", "C", "C", "C", "C", "C", "C", "C", "C", "C", "C", "C", "C", "C", "C", "C", "C", "C", "C", "C", "C", "C", "C", "C", "C", "C", "C", "C", "C", "C", "C", "C", "C", "C", "C", "C", "C", "C", "C", "C", "H", "H", "H", "H", "H", "H", "H", "H", "H", "H", "H", "H", "Pd", "Pd", "Pd", "Pd", "Pd", "Pd", "Pd", "Pd", "Pd", "Pd", "Pd", "Pd", "Pd", "Pd", "Pd", "Pd", "Pd", "Pd", "Pd", "Pd", "Pd", "Pd", "Pd", "Pd", "Pd", "Pd", "Pd", "Pd", "Pd", "Pd", "Pd", "Pd"], "cartesian_positions_angstrom": [[2.865, 4.438, -15.08], [0.344, 5.774, -15.079], [0.347, 8.443, -15.077], [2.863, 1.767, -15.078], [0.349, 0.433, -15.078], [2.864, 9.78, -15.076], [2.866, 7.11, -15.078], [0.347, 3.104, -15.077], [1.863, 5.773, -12.852], [4.382, 9.782, -12.845], [1.864, 3.106, -12.84], [4.382, 7.111, -12.833], [4.382, 1.765, -12.846], [1.864, 0.432, -12.833], [4.382, 4.436, -12.834], [1.864, 8.44, -12.837], [1.257, 8.33, -10.34], [1.265, 1.206, -10.336], [2.508, 3.234, -10.339], [2.51, 10.364, -10.329], [3.771, 8.334, -10.341], [-0.007, 10.354, -10.338], [-0.007, 6.796, -10.34], [0.004, 3.232, -10.334], [3.781, 4.768, -10.339], [3.784, 1.214, -10.344], [1.261, 4.77, -10.334], [2.518, 6.791, -10.339], [1.262, 8.919, -9.412], [2.515, 2.643, -9.413], [0.003, 2.647, -9.407], [-0.002, 9.766, -9.411], [2.52, 9.77, -9.406], [1.258, 1.794, -9.409], [3.776, 8.916, -9.412], [3.777, 5.357, -9.411], [5.034, 6.208, -9.412], [1.258, 5.358, -9.409], [3.78, 1.799, -9.415], [2.516, 6.205, -9.412], [1.255, 8.003, -8.184], [5.028, 7.119, -8.183], [2.518, 3.56, -8.186], [0.005, -0.001, -8.181], [1.267, 0.885, -8.178], [3.78, 0.888, -8.184], [3.77, 8.007, -8.182], [2.524, -0.002, -8.176], [0.001, 3.56, -8.181], [2.515, 7.116, -8.184], [1.259, 4.447, -8.181], [3.778, 4.448, -8.18], [1.26, 1.779, -6.919], [-0.005, 9.789, -6.917], [3.778, 1.776, -6.918], [0.003, 6.228, -6.918], [1.255, 8.896, -6.919], [2.514, 9.788, -6.914], [2.52, 2.67, -6.919], [3.778, 5.336, -6.915], [3.772, 8.896, -6.919], [1.262, 5.336, -6.918], [2.519, 6.23, -6.919], [0.001, 2.669, -6.92], [1.252, 0.89, -5.662], [2.512, 0.001, -5.66], [0.007, 7.122, -5.661], [5.03, -0.002, -5.661], [3.772, 0.888, -5.662], [1.266, 8.01, -5.659], [2.516, 3.56, -5.659], [3.779, 4.445, -5.657], [1.256, 4.449, -5.662], [2.522, 7.119, -5.663], [0.002, 3.555, -5.662], [3.781, 8.009, -5.661], [2.521, 9.789, -4.404], [0.001, 6.228, -4.405], [2.519, 6.23, -4.404], [2.517, 2.664, -4.405], [1.258, 1.779, -4.405], [5.035, 9.788, -4.404], [1.261, 8.903, -4.405], [5.035, 2.667, -4.404], [3.778, 5.343, -4.404], [3.777, 1.778, -4.405], [1.261, 5.342, -4.407], [3.777, 8.899, -4.405], [0.0, 7.121, -3.147], [3.777, 4.451, -3.147], [0.0, 0.0, -3.147], [3.777, 8.011, -3.147], [0.0, 3.561, -3.147], [3.777, 0.89, -3.147], [2.518, 7.121, -3.147], [1.259, 4.451, -3.147], [2.518, 0.0, -3.147], [1.259, 8.011, -3.147], [2.518, 3.561, -3.147], [1.259, 0.89, -3.147], [1.259, 8.902, -1.888], [0.0, 6.231, -1.888], [1.259, 1.78, -1.888], [0.0, 9.792, -1.888], [1.259, 5.341, -1.888], [0.0, 2.67, -1.888], [3.777, 8.902, -1.888], [2.518, 6.231, -1.888], [3.777, 1.78, -1.888], [2.518, 9.792, -1.888], [3.777, 5.341, -1.888], [2.518, 2.67, -1.888], [2.518, 0.0, -0.629], [1.259, 8.011, -0.629], [2.518, 3.561, -0.629], [1.259, 0.89, -0.629], [2.518, 7.121, -0.629], [1.259, 4.451, -0.629], [0.0, 0.0, -0.629], [3.777, 8.011, -0.629], [0.0, 3.561, -0.629], [3.777, 0.89, -0.629], [0.0, 7.121, -0.629], [3.777, 4.451, -0.629], [3.777, 1.78, 0.629], [2.518, 9.792, 0.629], [3.777, 5.341, 0.629], [2.518, 2.67, 0.629], [3.777, 8.902, 0.629], [2.518, 6.231, 0.629], [1.259, 1.78, 0.629], [0.0, 9.792, 0.629], [1.259, 5.341, 0.629], [0.0, 2.67, 0.629], [1.259, 8.902, 0.629], [0.0, 6.231, 0.629], [0.0, 3.561, 1.888], [3.777, 0.89, 1.888], [0.0, 7.121, 1.888], [3.777, 4.451, 1.888], [0.0, 0.0, 1.888], [3.777, 8.011, 1.888], [2.518, 3.561, 1.888], [1.259, 0.89, 1.888], [2.518, 7.121, 1.888], [1.259, 4.451, 1.888], [2.518, 0.0, 1.888], [1.259, 8.011, 1.888], [1.259, 5.341, 3.147], [0.0, 2.67, 3.147], [1.259, 8.902, 3.147], [0.0, 6.231, 3.147], [1.259, 1.78, 3.147], [0.0, 9.792, 3.147], [3.777, 5.341, 3.147], [2.518, 2.67, 3.147], [3.777, 8.902, 3.147], [2.518, 6.231, 3.147], [3.777, 1.78, 3.147], [2.518, 9.792, 3.147], [3.774, 4.452, 4.406], [2.518, 0.001, 4.407], [1.257, 4.452, 4.405], [-0.001, 7.126, 4.403], [5.034, 3.564, 4.407], [5.037, 0.002, 4.406], [2.52, 7.121, 4.405], [3.777, 0.888, 4.404], [2.515, 3.564, 4.407], [1.262, 8.008, 4.405], [3.775, 8.012, 4.406], [1.26, 0.888, 4.404], [3.779, 5.342, 5.663], [2.516, 9.791, 5.664], [2.518, 6.23, 5.662], [1.258, 5.34, 5.664], [3.778, 1.778, 5.661], [5.037, 6.234, 5.661], [1.258, 1.782, 5.658], [5.035, 9.79, 5.661], [5.035, 2.671, 5.664], [3.775, 8.904, 5.66], [2.52, 2.668, 5.662], [1.258, 8.901, 5.66], [2.515, 7.125, 6.916], [3.777, 4.454, 6.92], [1.261, 0.892, 6.914], [3.777, 0.889, 6.917], [1.26, 4.454, 6.921], [2.518, 10.682, 6.92], [5.036, 3.563, 6.919], [5.033, 7.123, 6.919], [5.037, 0.001, 6.918], [3.775, 8.017, 6.918], [1.255, 8.016, 6.918], [2.519, 3.561, 6.918], [2.519, 6.232, 8.178], [5.032, 2.67, 8.181], [1.258, 5.346, 8.183], [3.776, 5.342, 8.183], [0.002, 9.792, 8.182], [3.776, 1.781, 8.177], [2.519, 9.792, 8.185], [3.779, 8.904, 8.183], [1.26, 8.906, 8.178], [2.519, 2.67, 8.182], [1.257, 1.785, 8.176], [-0.003, 6.23, 8.182], [-0.001, 3.583, 9.409], [3.777, 7.994, 9.415], [1.261, 7.994, 9.405], [1.257, 4.434, 9.411], [2.516, 3.586, 9.41], [2.519, 7.143, 9.408], [3.778, 0.875, 9.407], [1.256, 0.873, 9.405], [-0.001, 0.023, 9.409], [3.775, 4.433, 9.412], [2.519, 0.027, 9.41], [5.039, 7.146, 9.408], [0.001, 2.994, 10.335], [3.776, 1.462, 10.333], [3.775, 8.582, 10.342], [1.256, 8.58, 10.333], [2.526, 6.56, 10.336], [5.035, 10.11, 10.332], [1.255, 5.018, 10.338], [1.248, 1.463, 10.332], [2.515, 3.0, 10.339], [3.763, 5.023, 10.339], [2.523, 10.116, 10.336], [5.043, 6.555, 10.335], [0.593, 6.53, 12.797], [3.11, 5.202, 12.796], [3.111, 2.527, 12.796], [0.594, 9.205, 12.795], [3.112, 10.536, 12.806], [0.593, 1.196, 12.804], [0.593, 3.862, 12.812], [3.111, 7.871, 12.809], [2.111, 6.531, 15.036], [4.632, 10.537, 15.037], [4.629, 2.526, 15.039], [4.629, 5.198, 15.038], [2.115, 3.862, 15.038], [2.112, 9.203, 15.039], [4.632, 7.868, 15.037], [2.114, 1.193, 15.038], [1.159, 5.196, 17.247], [3.677, 3.861, 17.248], [1.158, 7.866, 17.248], [3.676, 6.532, 17.246], [1.159, 10.537, 17.249], [3.677, 9.202, 17.248], [1.16, 2.526, 17.249], [3.678, 1.19, 17.249], [0.236, 6.531, 19.469], [2.755, 5.195, 19.47], [0.238, 9.201, 19.47], [2.755, 7.866, 19.469], [0.239, 1.189, 19.471], [2.756, 10.536, 19.471], [0.238, 3.86, 19.47], [2.756, 2.525, 19.471]]}}, {"contact_face": "(100)", "contact_strains_percent": [1.9, -4.0], "area_angstrom2": 44.8, "formula": "C150H20Pd42", "electron_barrier_eV": 4.87, "hole_barrier_eV": 0.42, "interface_energy_J_per_m2": 0.62, "rough_electron_barriers_at_the_semiconductors_upper_and_lower_faces_from_the_field_in_its_middle_eV": [4.82, 4.93], "k_mesh": [4, 4, 1], "largest_force_eV_per_angstrom": 0.171, "relaxation_settled": true, "thickest_mixed_layer_angstrom": 0.0, "contact_atoms": 42, "contact_atoms_over_3.6_angstrom_from_the_semiconductors": 30, "structure_from_the_learned_potential": {"lattice_angstrom": [[-5.035, 3.561, 0.0], [-2.518, -7.121, 0.0], [-1.309, -1.385, 36.134]], "species": ["Pd", "Pd", "Pd", "Pd", "Pd", "Pd", "Pd", "Pd", "Pd", "Pd", "Pd", "Pd", "H", "H", "H", "H", "H", "H", "H", "H", "H", "H", "C", "C", "C", "C", "C", "C", "C", "C", "C", "C", "C", "C", "C", "C", "C", "C", "C", "C", "C", "C", "C", "C", "C", "C", "C", "C", "C", "C", "C", "C", "C", "C", "C", "C", "C", "C", "C", "C", "C", "C", "C", "C", "C", "C", "C", "C", "C", "C", "C", "C", "C", "C", "C", "C", "C", "C", "C", "C", "C", "C", "C", "C", "C", "C", "C", "C", "C", "C", "C", "C", "C", "C", "C", "C", "C", "C", "C", "C", "C", "C", "C", "C", "C", "C", "C", "C", "C", "C", "C", "C", "C", "C", "C", "C", "C", "C", "C", "C", "C", "C", "C", "C", "C", "C", "C", "C", "C", "C", "C", "C", "C", "C", "C", "C", "C", "C", "C", "C", "C", "C", "C", "C", "C", "C", "C", "C", "C", "C", "C", "C", "C", "C", "C", "C", "C", "C", "C", "C", "C", "C", "C", "C", "C", "C", "C", "C", "C", "C", "C", "C", "H", "H", "H", "H", "H", "H", "H", "H", "H", "H", "Pd", "Pd", "Pd", "Pd", "Pd", "Pd", "Pd", "Pd", "Pd", "Pd", "Pd", "Pd", "Pd", "Pd", "Pd", "Pd", "Pd", "Pd", "Pd", "Pd", "Pd", "Pd", "Pd", "Pd", "Pd", "Pd", "Pd", "Pd", "Pd", "Pd"], "cartesian_positions_angstrom": [[-3.75, -1.238, -13.475], [-1.235, -0.046, -13.476], [-6.271, -2.419, -13.472], [-5.01, 1.138, -13.47], [-2.492, -3.612, -13.465], [-5.013, -4.791, -13.467], [-3.154, 0.529, -11.505], [-1.828, -1.813, -11.501], [-4.352, -2.998, -11.498], [-4.356, 2.937, -11.494], [-5.666, -0.661, -11.491], [-3.157, -5.409, -11.493], [-5.03, 2.99, -9.09], [-3.768, -5.659, -9.088], [-2.507, -4.13, -9.087], [-5.025, -0.576, -9.09], [-3.771, 1.462, -9.089], [-1.246, -2.102, -9.088], [-3.768, -2.095, -9.083], [-2.514, -0.571, -9.085], [-5.024, -4.136, -9.082], [-6.286, -2.102, -9.085], [-7.547, -3.544, -8.156], [-1.252, 0.872, -8.156], [-3.768, -2.686, -8.155], [-2.511, -3.544, -8.156], [-1.251, -2.693, -8.156], [-3.77, 0.875, -8.159], [-5.026, 0.017, -8.158], [-2.513, 0.021, -8.158], [-6.287, -2.691, -8.157], [-5.025, -3.543, -8.155], [-5.032, 2.667, -6.924], [-3.77, -5.342, -6.923], [-2.514, -4.454, -6.926], [-3.772, -1.777, -6.924], [-3.772, 1.782, -6.926], [-1.254, -1.78, -6.928], [-6.29, -1.78, -6.927], [-5.032, -0.892, -6.925], [-2.512, -0.893, -6.928], [-5.029, -4.456, -6.925], [-2.515, -3.562, -5.664], [-1.26, 0.889, -5.66], [-6.29, -2.67, -5.665], [-3.775, -2.671, -5.663], [-7.551, -3.558, -5.664], [-2.517, -0.004, -5.663], [-3.773, 0.891, -5.663], [-1.258, -2.668, -5.664], [-5.032, -3.563, -5.663], [-5.034, 0.002, -5.664], [-3.776, -5.342, -4.403], [-6.292, -1.782, -4.405], [-2.517, -4.451, -4.404], [-5.035, 2.672, -4.405], [-3.777, -1.782, -4.405], [-2.517, -0.892, -4.403], [-5.034, -0.889, -4.406], [-5.035, -4.451, -4.405], [-3.776, 1.78, -4.404], [-1.257, -1.781, -4.404], [-2.518, 0.0, -3.147], [-3.777, -2.67, -3.147], [-5.036, -3.561, -3.147], [-3.777, 0.89, -3.147], [0.0, 0.0, -3.147], [-1.259, -2.67, -3.147], [-2.518, -3.561, -3.147], [-1.259, 0.89, -3.147], [-5.036, 0.0, -3.147], [-6.294, -2.67, -3.147], [-3.777, -5.341, -1.888], [-2.518, -0.89, -1.888], [-3.777, -1.78, -1.888], [-5.036, -4.451, -1.888], [-6.294, -1.78, -1.888], [-5.036, 2.67, -1.888], [-1.259, -1.78, -1.888], [-2.518, -4.451, -1.888], [-3.777, 1.78, -1.888], [-5.036, -0.89, -1.888], [-2.518, -3.561, -0.629], [-1.259, 0.89, -0.629], [-2.518, 0.0, -0.629], [-3.777, -2.67, -0.629], [-5.036, 0.0, -0.629], [-6.294, -2.67, -0.629], [0.0, 0.0, -0.629], [-1.259, -2.67, -0.629], [-5.036, -3.561, -0.629], [-3.777, 0.89, -0.629], [-1.259, -1.78, 0.629], [-2.518, -4.451, 0.629], [-3.777, -5.341, 0.629], [-2.518, -0.89, 0.629], [-3.777, 1.78, 0.629], [-5.036, -0.89, 0.629], [-6.294, -1.78, 0.629], [-5.036, 2.67, 0.629], [-3.777, -1.78, 0.629], [-5.036, -4.451, 0.629], [0.0, 0.0, 1.888], [-1.259, -2.67, 1.888], [-2.518, -3.561, 1.888], [-1.259, 0.89, 1.888], [-5.036, -3.561, 1.888], [-3.777, 0.89, 1.888], [-5.036, 0.0, 1.888], [-6.294, -2.67, 1.888], [-2.518, 0.0, 1.888], [-3.777, -2.67, 1.888], [-6.294, -1.78, 3.147], [-5.036, 2.67, 3.147], [-1.259, -1.78, 3.147], [-2.518, -4.451, 3.147], [-3.777, -1.78, 3.147], [-5.036, -4.451, 3.147], [-3.777, 1.78, 3.147], [-5.036, -0.89, 3.147], [-3.777, -5.341, 3.147], [-2.518, -0.89, 3.147], [-1.26, -2.67, 4.403], [-6.295, -2.671, 4.403], [-5.036, -3.562, 4.405], [-3.777, -2.671, 4.404], [-3.777, 0.889, 4.403], [-2.519, -7.122, 4.404], [-5.036, -0.0, 4.404], [-2.518, -3.562, 4.405], [-1.261, 0.89, 4.403], [-2.519, -0.003, 4.406], [-5.033, 2.668, 5.66], [-6.291, -1.782, 5.663], [-3.774, 1.779, 5.661], [-5.032, -0.892, 5.661], [-2.514, -4.454, 5.66], [-1.258, -1.782, 5.664], [-3.774, -1.781, 5.662], [-2.516, -0.892, 5.663], [-5.033, -4.453, 5.662], [-3.774, -5.341, 5.662], [-5.033, -3.566, 6.921], [-7.552, -3.565, 6.92], [-3.773, 0.887, 6.918], [-3.775, -2.675, 6.917], [-2.514, -0.003, 6.92], [-5.032, -0.004, 6.922], [-2.516, -3.567, 6.92], [-6.291, -2.674, 6.919], [-1.257, -2.676, 6.92], [-1.257, 0.889, 6.919], [-5.034, -0.898, 8.18], [-3.774, 1.779, 8.179], [-5.034, -4.458, 8.18], [-5.032, 2.664, 8.181], [-2.516, -4.457, 8.183], [-2.512, -0.898, 8.179], [-3.774, -1.78, 8.178], [-3.775, -5.342, 8.18], [-6.293, -1.781, 8.18], [-1.254, -1.781, 8.178], [-3.771, 0.867, 9.407], [-5.03, 0.016, 9.407], [-1.254, -2.693, 9.406], [-6.291, -2.695, 9.407], [-5.03, -3.547, 9.41], [-3.771, -2.689, 9.409], [-2.513, 0.012, 9.41], [-2.514, -3.544, 9.412], [-1.257, 0.869, 9.41], [-2.515, -7.104, 9.41], [-3.771, 1.455, 10.336], [-3.766, -2.093, 10.334], [-2.51, -0.585, 10.334], [-5.025, -0.573, 10.339], [-5.028, -4.139, 10.34], [-1.253, -2.105, 10.34], [-3.774, -5.663, 10.339], [-6.283, -2.11, 10.343], [-2.509, -4.134, 10.341], [-5.03, 2.995, 10.34], [-5.667, 1.554, 12.748], [-5.659, -4.383, 12.749], [-6.966, -2.04, 12.751], [-1.936, 0.334, 12.754], [-4.46, -0.848, 12.754], [-3.144, -3.199, 12.761], [-3.802, 0.945, 14.724], [-3.798, -4.997, 14.726], [-6.319, -0.244, 14.728], [-5.058, 3.314, 14.73], [-2.544, -1.429, 14.731], [-5.058, -2.62, 14.732], [-4.434, -0.838, 16.708], [-3.169, -3.212, 16.708], [-6.95, -2.028, 16.709], [-5.686, -4.399, 16.709], [-1.916, 0.347, 16.709], [-5.687, 1.536, 16.709], [-5.059, -2.619, 18.696], [-3.801, -4.993, 18.695], [-5.06, 3.315, 18.696], [-3.801, 0.941, 18.696], [-2.543, -1.433, 18.696], [-6.319, -0.246, 18.696], [-5.686, -4.399, 20.682], [-1.917, 0.347, 20.682], [-5.687, 1.537, 20.682], [-4.434, -0.84, 20.684], [-3.168, -3.214, 20.683], [-6.952, -2.028, 20.682]]}, "structure_relaxed_in_r2scan": {"lattice_angstrom": [[-5.035, 3.561, 0.0], [-2.518, -7.121, 0.0], [-1.303, -1.372, 36.113]], "species": ["Pd", "Pd", "Pd", "Pd", "Pd", "Pd", "Pd", "Pd", "Pd", "Pd", "Pd", "Pd", "H", "H", "H", "H", "H", "H", "H", "H", "H", "H", "C", "C", "C", "C", "C", "C", "C", "C", "C", "C", "C", "C", "C", "C", "C", "C", "C", "C", "C", "C", "C", "C", "C", "C", "C", "C", "C", "C", "C", "C", "C", "C", "C", "C", "C", "C", "C", "C", "C", "C", "C", "C", "C", "C", "C", "C", "C", "C", "C", "C", "C", "C", "C", "C", "C", "C", "C", "C", "C", "C", "C", "C", "C", "C", "C", "C", "C", "C", "C", "C", "C", "C", "C", "C", "C", "C", "C", "C", "C", "C", "C", "C", "C", "C", "C", "C", "C", "C", "C", "C", "C", "C", "C", "C", "C", "C", "C", "C", "C", "C", "C", "C", "C", "C", "C", "C", "C", "C", "C", "C", "C", "C", "C", "C", "C", "C", "C", "C", "C", "C", "C", "C", "C", "C", "C", "C", "C", "C", "C", "C", "C", "C", "C", "C", "C", "C", "C", "C", "C", "C", "C", "C", "C", "C", "C", "C", "C", "C", "C", "C", "H", "H", "H", "H", "H", "H", "H", "H", "H", "H", "Pd", "Pd", "Pd", "Pd", "Pd", "Pd", "Pd", "Pd", "Pd", "Pd", "Pd", "Pd", "Pd", "Pd", "Pd", "Pd", "Pd", "Pd", "Pd", "Pd", "Pd", "Pd", "Pd", "Pd", "Pd", "Pd", "Pd", "Pd", "Pd", "Pd"], "cartesian_positions_angstrom": [[-3.754, -1.247, -13.491], [-1.236, -0.058, -13.487], [-6.275, -2.432, -13.487], [-5.016, 1.127, -13.488], [-2.494, -3.62, -13.486], [-5.014, -4.805, -13.491], [-3.126, 0.535, -11.534], [-1.865, -1.837, -11.514], [-4.384, -3.025, -11.53], [-4.386, 2.906, -11.516], [-5.644, -0.657, -11.515], [-3.126, -5.396, -11.512], [-5.032, 2.996, -9.093], [-3.769, -5.667, -9.091], [-2.508, -4.125, -9.082], [-5.034, -0.566, -9.094], [-3.777, 1.453, -9.089], [-1.253, -2.102, -9.088], [-3.767, -2.106, -9.079], [-2.514, -0.566, -9.085], [-5.038, -4.124, -9.084], [-6.289, -2.105, -9.086], [-7.548, -3.541, -8.161], [-1.253, 0.87, -8.159], [-3.772, -2.693, -8.153], [-2.51, -3.541, -8.155], [-1.255, -2.686, -8.156], [-3.774, 0.872, -8.159], [-5.033, 0.021, -8.163], [-2.514, 0.022, -8.159], [-6.292, -2.686, -8.157], [-5.035, -3.541, -8.155], [-5.031, 2.669, -6.93], [-3.773, -5.339, -6.93], [-2.516, -4.454, -6.929], [-3.774, -1.776, -6.929], [-3.775, 1.784, -6.931], [-1.257, -1.773, -6.93], [-6.291, -1.774, -6.929], [-5.032, -0.891, -6.931], [-2.516, -0.89, -6.931], [-5.032, -4.456, -6.928], [-2.515, -3.562, -5.668], [-1.257, 0.888, -5.668], [-6.291, -2.667, -5.668], [-3.776, -2.673, -5.668], [-7.549, -3.56, -5.666], [-2.52, -0.0, -5.665], [-3.775, 0.896, -5.666], [-1.257, -2.667, -5.667], [-5.036, -3.564, -5.664], [-5.033, 0.003, -5.668], [-3.775, -5.344, -4.409], [-6.293, -1.782, -4.407], [-2.516, -4.449, -4.407], [-5.032, 2.673, -4.408], [-3.778, -1.781, -4.41], [-2.516, -0.89, -4.406], [-5.035, -0.887, -4.409], [-5.032, -4.451, -4.406], [-3.775, 1.781, -4.404], [-1.256, -1.78, -4.407], [-2.518, 0.0, -3.147], [-3.777, -2.67, -3.147], [-5.036, -3.561, -3.147], [-3.777, 0.89, -3.147], [0.0, 0.0, -3.147], [-1.259, -2.67, -3.147], [-2.518, -3.561, -3.147], [-1.259, 0.89, -3.147], [-5.036, 0.0, -3.147], [-6.294, -2.67, -3.147], [-3.777, -5.341, -1.888], [-2.518, -0.89, -1.888], [-3.777, -1.78, -1.888], [-5.036, -4.451, -1.888], [-6.294, -1.78, -1.888], [-5.036, 2.67, -1.888], [-1.259, -1.78, -1.888], [-2.518, -4.451, -1.888], [-3.777, 1.78, -1.888], [-5.036, -0.89, -1.888], [-2.518, -3.561, -0.629], [-1.259, 0.89, -0.629], [-2.518, 0.0, -0.629], [-3.777, -2.67, -0.629], [-5.036, 0.0, -0.629], [-6.294, -2.67, -0.629], [0.0, 0.0, -0.629], [-1.259, -2.67, -0.629], [-5.036, -3.561, -0.629], [-3.777, 0.89, -0.629], [-1.259, -1.78, 0.629], [-2.518, -4.451, 0.629], [-3.777, -5.341, 0.629], [-2.518, -0.89, 0.629], [-3.777, 1.78, 0.629], [-5.036, -0.89, 0.629], [-6.294, -1.78, 0.629], [-5.036, 2.67, 0.629], [-3.777, -1.78, 0.629], [-5.036, -4.451, 0.629], [0.0, 0.0, 1.888], [-1.259, -2.67, 1.888], [-2.518, -3.561, 1.888], [-1.259, 0.89, 1.888], [-5.036, -3.561, 1.888], [-3.777, 0.89, 1.888], [-5.036, 0.0, 1.888], [-6.294, -2.67, 1.888], [-2.518, 0.0, 1.888], [-3.777, -2.67, 1.888], [-6.294, -1.78, 3.147], [-5.036, 2.67, 3.147], [-1.259, -1.78, 3.147], [-2.518, -4.451, 3.147], [-3.777, -1.78, 3.147], [-5.036, -4.451, 3.147], [-3.777, 1.78, 3.147], [-5.036, -0.89, 3.147], [-3.777, -5.341, 3.147], [-2.518, -0.89, 3.147], [-1.258, -2.67, 4.406], [-6.293, -2.669, 4.405], [-5.036, -3.561, 4.406], [-3.774, -2.672, 4.406], [-3.775, 0.89, 4.403], [-2.517, -7.121, 4.404], [-5.034, 0.0, 4.406], [-2.516, -3.564, 4.407], [-1.257, 0.891, 4.405], [-2.517, -0.0, 4.406], [-5.031, 2.67, 5.662], [-6.292, -1.781, 5.664], [-3.772, 1.778, 5.663], [-5.033, -0.891, 5.662], [-2.515, -4.452, 5.667], [-1.257, -1.779, 5.664], [-3.774, -1.78, 5.662], [-2.515, -0.89, 5.664], [-5.032, -4.45, 5.665], [-3.775, -5.342, 5.665], [-5.03, -3.562, 6.925], [-7.55, -3.564, 6.922], [-3.772, 0.888, 6.922], [-3.771, -2.671, 6.919], [-2.513, -0.002, 6.921], [-5.032, -0.002, 6.92], [-2.513, -3.563, 6.925], [-6.29, -2.672, 6.922], [-1.254, -2.67, 6.922], [-1.253, 0.89, 6.922], [-5.028, -0.894, 8.183], [-3.773, 1.783, 8.18], [-5.031, -4.456, 8.185], [-5.031, 2.665, 8.184], [-2.512, -4.458, 8.185], [-2.515, -0.896, 8.184], [-3.773, -1.781, 8.183], [-3.773, -5.34, 8.185], [-6.287, -1.779, 8.185], [-1.255, -1.777, 8.185], [-3.771, 0.867, 9.406], [-5.031, 0.018, 9.411], [-1.254, -2.691, 9.413], [-6.292, -2.693, 9.412], [-5.031, -3.542, 9.412], [-3.77, -2.692, 9.413], [-2.51, 0.017, 9.412], [-2.511, -3.546, 9.415], [-1.249, 0.869, 9.414], [-2.512, -7.11, 9.415], [-3.773, 1.45, 10.334], [-3.767, -2.1, 10.337], [-2.511, -0.573, 10.337], [-5.024, -0.569, 10.342], [-5.03, -4.121, 10.347], [-1.254, -2.105, 10.344], [-3.765, -5.67, 10.344], [-6.29, -2.11, 10.345], [-2.506, -4.132, 10.342], [-5.032, 2.987, 10.341], [-5.686, 1.54, 12.777], [-5.686, -4.402, 12.774], [-6.945, -2.022, 12.778], [-1.911, 0.348, 12.792], [-4.43, -0.84, 12.775], [-3.169, -3.212, 12.795], [-3.801, 0.944, 14.748], [-3.799, -4.993, 14.752], [-6.314, -0.244, 14.75], [-5.056, 3.316, 14.749], [-2.541, -1.43, 14.753], [-5.059, -2.619, 14.749], [-4.429, -0.837, 16.715], [-3.17, -3.211, 16.713], [-6.945, -2.025, 16.715], [-5.688, -4.398, 16.715], [-1.911, 0.349, 16.713], [-5.686, 1.536, 16.715], [-5.058, -2.618, 18.689], [-3.799, -4.992, 18.685], [-5.058, 3.316, 18.687], [-3.799, 0.943, 18.689], [-2.541, -1.431, 18.686], [-6.317, -0.244, 18.687], [-5.687, -4.398, 20.661], [-1.911, 0.349, 20.66], [-5.689, 1.537, 20.66], [-4.428, -0.838, 20.662], [-3.169, -3.212, 20.66], [-6.947, -2.025, 20.66]]}}, {"contact_face": "(111)", "contact_strains_percent": [5.2, 3.1], "area_angstrom2": 35.9, "formula": "C128H16Pd35", "electron_barrier_eV": 4.81, "hole_barrier_eV": 0.48, "interface_energy_J_per_m2": 0.49, "k_mesh": [6, 4, 1], "largest_force_eV_per_angstrom": 0.311, "relaxation_settled": true, "thickest_mixed_layer_angstrom": 0.0, "contact_atoms": 35, "contact_atoms_over_3.6_angstrom_from_the_semiconductors": 27, "structure_from_the_learned_potential": {"lattice_angstrom": [[-5.035, 0.0, 0.0], [-2.518, -7.121, 0.0], [-0.076, -1.781, 38.44]], "species": ["Pd", "Pd", "Pd", "Pd", "Pd", "Pd", "Pd", "Pd", "Pd", "Pd", "H", "H", "H", "H", "H", "H", "H", "H", "C", "C", "C", "C", "C", "C", "C", "C", "C", "C", "C", "C", "C", "C", "C", "C", "C", "C", "C", "C", "C", "C", "C", "C", "C", "C", "C", "C", "C", "C", "C", "C", "C", "C", "C", "C", "C", "C", "C", "C", "C", "C", "C", "C", "C", "C", "C", "C", "C", "C", "C", "C", "C", "C", "C", "C", "C", "C", "C", "C", "C", "C", "C", "C", "C", "C", "C", "C", "C", "C", "C", "C", "C", "C", "C", "C", "C", "C", "C", "C", "C", "C", "C", "C", "C", "C", "C", "C", "C", "C", "C", "C", "C", "C", "C", "C", "C", "C", "C", "C", "C", "C", "C", "C", "C", "C", "C", "C", "C", "C", "C", "C", "C", "C", "C", "C", "C", "C", "C", "C", "C", "C", "C", "C", "C", "C", "C", "C", "H", "H", "H", "H", "H", "H", "H", "H", "Pd", "Pd", "Pd", "Pd", "Pd", "Pd", "Pd", "Pd", "Pd", "Pd", "Pd", "Pd", "Pd", "Pd", "Pd", "Pd", "Pd", "Pd", "Pd", "Pd", "Pd", "Pd", "Pd", "Pd", "Pd"], "cartesian_positions_angstrom": [[-5.206, -5.963, -14.896], [-2.686, -1.691, -14.897], [-5.203, -3.113, -14.897], [-2.686, -4.541, -14.892], [-0.17, -0.264, -14.887], [-4.334, -4.535, -12.728], [-4.33, -1.693, -12.726], [-1.82, -0.265, -12.721], [-1.813, -3.115, -12.723], [-6.844, -5.963, -12.715], [-6.289, -5.908, -10.346], [-2.519, -0.319, -10.339], [-3.776, -5.916, -10.331], [-3.773, -2.354, -10.331], [-2.522, -3.873, -10.331], [-1.253, -2.353, -10.337], [-5.031, -0.321, -10.327], [-5.038, -3.877, -10.336], [-3.781, -5.322, -9.406], [-6.295, -5.321, -9.411], [-2.519, -4.471, -9.408], [-2.517, -0.91, -9.406], [-3.775, -1.761, -9.402], [-1.258, -1.764, -9.406], [-5.034, -0.912, -9.402], [-5.038, -4.47, -9.409], [-2.517, -3.56, -8.177], [-5.038, -7.115, -8.179], [-1.258, -2.679, -8.178], [-5.034, -3.56, -8.18], [-3.776, -2.678, -8.176], [-6.295, -6.232, -8.181], [-2.518, -7.115, -8.178], [-3.779, -6.236, -8.177], [-1.256, -1.782, -6.919], [-5.034, -4.451, -6.918], [-3.773, -1.78, -6.918], [-5.032, -0.887, -6.919], [-2.515, -0.888, -6.919], [-2.519, -4.45, -6.918], [-6.295, -5.34, -6.919], [-3.775, -5.343, -6.919], [-5.033, -3.559, -5.663], [-2.516, -3.56, -5.662], [-1.256, -2.668, -5.66], [-3.774, -2.669, -5.661], [-6.295, -6.233, -5.664], [-2.517, -7.123, -5.66], [-3.776, -6.233, -5.663], [-5.036, -7.123, -5.66], [-5.037, -4.451, -4.407], [-5.036, -0.892, -4.404], [-2.52, -4.45, -4.404], [-1.26, -1.78, -4.403], [-6.296, -5.345, -4.406], [-3.778, -5.345, -4.406], [-3.777, -1.782, -4.404], [-2.519, -0.891, -4.403], [-5.036, -3.561, -3.147], [-6.294, -6.231, -3.147], [-2.518, -3.561, -3.147], [-3.777, -6.231, -3.147], [-2.518, 0.0, -3.147], [-3.777, -2.67, -3.147], [0.0, 0.0, -3.147], [-1.259, -2.67, -3.147], [-3.777, -1.78, -1.888], [-5.036, -4.451, -1.888], [-1.259, -1.78, -1.888], [-2.518, -4.451, -1.888], [-3.777, -5.341, -1.888], [-2.518, -0.89, -1.888], [-6.294, -5.341, -1.888], [-5.036, -0.89, -1.888], [-2.518, 0.0, -0.629], [-3.777, -2.67, -0.629], [0.0, 0.0, -0.629], [-1.259, -2.67, -0.629], [-2.518, -3.561, -0.629], [-3.777, -6.231, -0.629], [-5.036, -3.561, -0.629], [-6.294, -6.231, -0.629], [-3.777, -5.341, 0.629], [-2.518, -0.89, 0.629], [-6.294, -5.341, 0.629], [-5.036, -0.89, 0.629], [-1.259, -1.78, 0.629], [-2.518, -4.451, 0.629], [-3.777, -1.78, 0.629], [-5.036, -4.451, 0.629], [-2.518, -3.561, 1.888], [-3.777, -6.231, 1.888], [-5.036, -3.561, 1.888], [-6.294, -6.231, 1.888], [0.0, 0.0, 1.888], [-1.259, -2.67, 1.888], [-2.518, 0.0, 1.888], [-3.777, -2.67, 1.888], [-1.259, -1.78, 3.147], [-2.518, -4.451, 3.147], [-3.777, -1.78, 3.147], [-5.036, -4.451, 3.147], [-6.294, -5.341, 3.147], [-5.036, -0.89, 3.147], [-3.777, -5.341, 3.147], [-2.518, -0.89, 3.147], [-5.036, -3.561, 4.406], [-2.516, -3.562, 4.409], [-3.776, -2.671, 4.404], [-1.258, -2.669, 4.404], [-6.292, -6.229, 4.402], [-5.034, -7.122, 4.406], [-3.777, -6.23, 4.404], [-2.518, -7.12, 4.404], [-3.776, -1.782, 5.662], [-2.518, -4.454, 5.664], [-1.258, -1.782, 5.662], [-5.034, -4.453, 5.661], [-2.516, -0.89, 5.662], [-3.777, -5.343, 5.659], [-6.293, -5.343, 5.661], [-5.035, -0.89, 5.661], [-5.036, -7.123, 6.92], [-1.257, -2.674, 6.918], [-2.517, -7.124, 6.919], [-3.776, -2.672, 6.919], [-6.296, -6.232, 6.919], [-2.517, -3.566, 6.919], [-3.774, -6.229, 6.92], [-5.034, -3.564, 6.916], [-2.518, -0.894, 8.178], [-2.518, -4.455, 8.181], [-1.259, -1.777, 8.178], [-3.777, -1.775, 8.177], [-5.035, -4.454, 8.177], [-3.778, -5.336, 8.18], [-6.294, -5.336, 8.178], [-5.035, -0.894, 8.18], [-2.516, -3.536, 9.405], [-1.259, -2.688, 9.408], [-5.035, -3.536, 9.404], [-3.776, -2.684, 9.408], [-5.036, -7.1, 9.405], [-3.774, -6.248, 9.409], [-2.518, -7.1, 9.408], [-6.297, -6.249, 9.408], [-3.775, -2.09, 10.33], [-2.518, -4.121, 10.34], [-1.252, -2.106, 10.345], [-2.518, -0.56, 10.337], [-5.036, -4.132, 10.332], [-3.766, -5.653, 10.335], [-6.293, -5.659, 10.336], [-5.037, -0.57, 10.343], [-4.559, -0.614, 12.718], [-2.035, -4.886, 12.724], [-2.029, -2.038, 12.726], [-4.55, -3.468, 12.728], [-4.552, -6.308, 12.731], [-3.682, -2.039, 14.893], [-6.201, -6.316, 14.897], [-1.164, -3.466, 14.901], [-3.682, -4.888, 14.902], [-1.164, -0.617, 14.902], [-5.336, -2.044, 17.054], [-2.82, -0.62, 17.054], [-2.819, -6.316, 17.054], [-5.338, -4.893, 17.056], [-2.82, -3.466, 17.053], [-4.482, -3.469, 19.223], [-1.964, -2.046, 19.223], [-4.482, -0.621, 19.223], [-4.482, -6.319, 19.223], [-1.964, -4.893, 19.223], [-3.625, -4.896, 21.39], [-6.143, -3.47, 21.393], [-3.628, -2.047, 21.392], [-1.108, -0.623, 21.392], [-6.144, -6.319, 21.392]]}, "structure_relaxed_in_r2scan": {"lattice_angstrom": [[-5.035, 0.0, 0.0], [-2.518, -7.121, 0.0], [-0.042, -1.824, 38.502]], "species": ["Pd", "Pd", "Pd", "Pd", "Pd", "Pd", "Pd", "Pd", "Pd", "Pd", "H", "H", "H", "H", "H", "H", "H", "H", "C", "C", "C", "C", "C", "C", "C", "C", "C", "C", "C", "C", "C", "C", "C", "C", "C", "C", "C", "C", "C", "C", "C", "C", "C", "C", "C", "C", "C", "C", "C", "C", "C", "C", "C", "C", "C", "C", "C", "C", "C", "C", "C", "C", "C", "C", "C", "C", "C", "C", "C", "C", "C", "C", "C", "C", "C", "C", "C", "C", "C", "C", "C", "C", "C", "C", "C", "C", "C", "C", "C", "C", "C", "C", "C", "C", "C", "C", "C", "C", "C", "C", "C", "C", "C", "C", "C", "C", "C", "C", "C", "C", "C", "C", "C", "C", "C", "C", "C", "C", "C", "C", "C", "C", "C", "C", "C", "C", "C", "C", "C", "C", "C", "C", "C", "C", "C", "C", "C", "C", "C", "C", "C", "C", "C", "C", "C", "C", "H", "H", "H", "H", "H", "H", "H", "H", "Pd", "Pd", "Pd", "Pd", "Pd", "Pd", "Pd", "Pd", "Pd", "Pd", "Pd", "Pd", "Pd", "Pd", "Pd", "Pd", "Pd", "Pd", "Pd", "Pd", "Pd", "Pd", "Pd", "Pd", "Pd"], "cartesian_positions_angstrom": [[-5.221, -5.95, -14.979], [-2.699, -1.677, -14.975], [-5.223, -3.099, -14.981], [-2.699, -4.525, -14.974], [-0.185, -0.25, -14.976], [-4.339, -4.545, -12.82], [-4.338, -1.709, -12.818], [-1.82, -0.269, -12.807], [-1.819, -3.127, -12.802], [-6.853, -5.985, -12.804], [-6.295, -5.908, -10.344], [-2.512, -0.319, -10.339], [-3.776, -5.909, -10.334], [-3.778, -2.348, -10.339], [-2.521, -3.884, -10.338], [-1.249, -2.345, -10.34], [-5.029, -0.317, -10.334], [-5.025, -3.876, -10.336], [-3.774, -5.323, -9.408], [-6.294, -5.32, -9.411], [-2.517, -4.471, -9.409], [-2.515, -0.91, -9.41], [-3.775, -1.757, -9.411], [-1.256, -1.759, -9.41], [-5.033, -0.909, -9.41], [-5.032, -4.472, -9.412], [-2.517, -3.557, -8.182], [-5.031, -7.118, -8.184], [-1.258, -2.673, -8.185], [-5.034, -3.557, -8.183], [-3.776, -2.672, -8.186], [-6.29, -6.236, -8.185], [-2.514, -7.12, -8.181], [-3.772, -6.236, -8.182], [-1.256, -1.784, -6.922], [-5.031, -4.452, -6.921], [-3.771, -1.783, -6.919], [-5.032, -0.892, -6.919], [-2.513, -0.89, -6.921], [-2.513, -4.452, -6.921], [-6.29, -5.344, -6.92], [-3.771, -5.345, -6.918], [-5.03, -3.562, -5.662], [-2.512, -3.563, -5.663], [-1.255, -2.673, -5.663], [-3.771, -2.674, -5.662], [-6.288, -6.235, -5.662], [-2.512, -7.122, -5.662], [-3.772, -6.235, -5.658], [-5.029, -7.122, -5.664], [-5.031, -4.451, -4.404], [-5.03, -0.894, -4.404], [-2.513, -4.452, -4.404], [-1.252, -1.781, -4.407], [-6.288, -5.343, -4.404], [-3.772, -5.341, -4.404], [-3.77, -1.782, -4.405], [-2.512, -0.892, -4.407], [-5.036, -3.561, -3.147], [-6.294, -6.231, -3.147], [-2.518, -3.561, -3.147], [-3.777, -6.231, -3.147], [-2.518, 0.0, -3.147], [-3.777, -2.67, -3.147], [0.0, 0.0, -3.147], [-1.259, -2.67, -3.147], [-3.777, -1.78, -1.888], [-5.036, -4.451, -1.888], [-1.259, -1.78, -1.888], [-2.518, -4.451, -1.888], [-3.777, -5.341, -1.888], [-2.518, -0.89, -1.888], [-6.294, -5.341, -1.888], [-5.036, -0.89, -1.888], [-2.518, 0.0, -0.629], [-3.777, -2.67, -0.629], [0.0, 0.0, -0.629], [-1.259, -2.67, -0.629], [-2.518, -3.561, -0.629], [-3.777, -6.231, -0.629], [-5.036, -3.561, -0.629], [-6.294, -6.231, -0.629], [-3.777, -5.341, 0.629], [-2.518, -0.89, 0.629], [-6.294, -5.341, 0.629], [-5.036, -0.89, 0.629], [-1.259, -1.78, 0.629], [-2.518, -4.451, 0.629], [-3.777, -1.78, 0.629], [-5.036, -4.451, 0.629], [-2.518, -3.561, 1.888], [-3.777, -6.231, 1.888], [-5.036, -3.561, 1.888], [-6.294, -6.231, 1.888], [0.0, 0.0, 1.888], [-1.259, -2.67, 1.888], [-2.518, 0.0, 1.888], [-3.777, -2.67, 1.888], [-1.259, -1.78, 3.147], [-2.518, -4.451, 3.147], [-3.777, -1.78, 3.147], [-5.036, -4.451, 3.147], [-6.294, -5.341, 3.147], [-5.036, -0.89, 3.147], [-3.777, -5.341, 3.147], [-2.518, -0.89, 3.147], [-5.037, -3.563, 4.406], [-2.52, -3.561, 4.406], [-3.78, -2.671, 4.408], [-1.26, -2.672, 4.403], [-6.297, -6.229, 4.404], [-5.037, -7.122, 4.405], [-3.781, -6.23, 4.407], [-2.521, -7.122, 4.406], [-3.78, -1.779, 5.665], [-2.52, -4.45, 5.665], [-1.26, -1.78, 5.662], [-5.037, -4.452, 5.661], [-2.52, -0.892, 5.661], [-3.779, -5.339, 5.662], [-6.296, -5.341, 5.666], [-5.038, -0.89, 5.665], [-5.036, -7.127, 6.921], [-1.261, -2.67, 6.922], [-2.52, -7.123, 6.921], [-3.778, -2.672, 6.924], [-6.295, -6.233, 6.923], [-2.518, -3.564, 6.922], [-3.778, -6.231, 6.922], [-5.04, -3.565, 6.918], [-2.517, -0.895, 8.183], [-2.522, -4.453, 8.185], [-1.26, -1.781, 8.188], [-3.779, -1.777, 8.188], [-5.034, -4.454, 8.185], [-3.778, -5.34, 8.185], [-6.296, -5.339, 8.188], [-5.04, -0.893, 8.185], [-2.521, -3.542, 9.412], [-1.264, -2.693, 9.414], [-5.043, -3.541, 9.413], [-3.782, -2.694, 9.411], [-5.041, -7.106, 9.415], [-3.781, -6.253, 9.413], [-2.521, -7.103, 9.412], [-6.299, -6.253, 9.414], [-3.784, -2.107, 10.336], [-2.521, -4.125, 10.343], [-1.266, -2.109, 10.344], [-2.518, -0.569, 10.343], [-5.037, -4.135, 10.338], [-3.789, -5.664, 10.34], [-6.299, -5.67, 10.343], [-5.039, -0.58, 10.337], [-4.577, -0.602, 12.769], [-2.059, -4.866, 12.767], [-2.058, -2.009, 12.774], [-4.576, -3.447, 12.781], [-4.575, -6.285, 12.786], [-3.696, -2.039, 14.94], [-6.217, -6.314, 14.938], [-1.18, -3.466, 14.94], [-3.693, -4.887, 14.944], [-1.176, -0.617, 14.942], [-5.339, -2.053, 17.079], [-2.822, -0.627, 17.08], [-2.82, -6.325, 17.08], [-5.34, -4.901, 17.08], [-2.821, -3.474, 17.08], [-4.48, -3.48, 19.232], [-1.962, -2.055, 19.232], [-4.48, -0.632, 19.232], [-4.48, -6.328, 19.232], [-1.962, -4.904, 19.232], [-3.619, -4.91, 21.385], [-6.138, -3.484, 21.385], [-3.62, -2.062, 21.385], [-1.102, -0.635, 21.385], [-6.138, -6.334, 21.385]]}}], "notes_on_the_results": {"notes": ["at hole barriers under 0.59 eV the Fermi level is inside r²SCAN's own valence band, whose holes may hold the barrier up"]}, "run_times": ["structure search with the learned potential PET-MAD, 4 runs (158 to 264 atoms): 1,317 to 1,485 s each on 16 vCPUs (AMD EPYC).", "r²SCAN relaxation in our DFT code, 3 runs (179 to 264 atoms): 371 to 1,197 s each on 16 vCPUs (Intel Xeon).", "r²SCAN single point in our DFT code, 3 runs (179 to 264 atoms): 1,326 to 3,152 s each on 16 vCPUs (Intel Xeon)."]}